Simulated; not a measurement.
{"formula": "MnC4N6", "space_group": "P4_2/mnm", "property": "electronic permittivity and Born charges", "method": {"name": "HSE06 perturbation theory, with the ions held, on the structure from r²SCAN, in its magnetic order", "program": "dft", "known_error": "In our tests of HSE06 on 15 magnetic insulators, beside four in which it gave no value or didn't finish, the electronic permittivity was typically 6% from the measured one, and no crystal's mean error was much over 10%, except in two compounds of Eu, whose values were 20 and 51% too high."}, "notes": ["The indices and the reflectance, at normal incidence, hold well below the gap and above the vibrations, and the polarisability is by Clausius and Mossotti's relation. A single permittivity is a mean over directions, and the single index and the reflectance follow from the mean electronic permittivity. The principal indices are listed lowest first, and the birefringence is their spread.", "Tensors have x along a and y in the plane of a and b, and a Born tensor is that of the atom at its site's listed position, with a row for each direction of the field. An element's sites are numbered in the structure's order.", "The structure's stability wasn't tested in HSE06.", "The remaining notes are on the crystal's structure and ground state.", "r²SCAN can choose the wrong magnetic order, or give one to a crystal that really has none."], "caution": "The crystal's structure or ground state is in some doubt; see the notes after the results.", "structure": {"cell": {"a": 6.953, "c": 7.541}, "sites": [["Mn", "2a", 0, 0, 0], ["C", "8j", 0.302, 0.302, 0.1504], ["N", "4f", 0.2372, 0.2372, 0], ["N", "8j", 0.3494, 0.3494, 0.2918]], "relaxed_in": "r²SCAN", "starting_structure": "a calculated one from the Materials Cloud three-dimensional crystals database, as copied in the data set Massive Atomic Diversity"}, "values": {"electronic_permittivity": 2.58, "refractive_index": 1.61, "principal_refractive_indices": [1.453, 1.453, 1.878], "birefringence": 0.425, "reflectance_below_the_gap": 0.054, "electronic_polarisability_Å3_per_formula_unit": 15.0, "electronic_permittivity_tensor": [[2.11, 0, 0], [0, 2.11, 0], [0, 0, 3.53]], "born_charges_e": [{"site": "Mn", "mean": 2.71, "tensor": [[2.42, 0.12, 0], [0.12, 2.42, 0], [0, 0, 3.29]]}, {"site": "C", "mean": 1.33, "tensor": [[0.51, 0.18, 0.77], [0.18, 0.51, 0.77], [0.84, 0.84, 2.97]]}, {"site": "N1", "mean": -1.7, "tensor": [[-0.8, -0.52, 0], [-0.52, -0.8, 0], [0, 0, -3.49]]}, {"site": "N2", "mean": -1.16, "tensor": [[-0.71, -0.16, -0.43], [-0.16, -0.71, -0.43], [-0.53, -0.53, -2.05]]}]}, "ground_state": {"method": "r²SCAN", "program": "dft", "energy_above_hull_meV_per_atom": 301, "magnetic_order": "antiferromagnetic"}, "notes_on_the_results": {"notes": ["The remaining notes are on the crystal's structure and ground state.", "Without a U, the gap in r²SCAN of a compound with moments on an open d shell can be several times too narrow."]}, "run_times": {"this_property": ["HSE06 single point (22 atoms, 3×3×3 k-mesh, spin-polarised): 51 s on 16 vCPUs (Intel Xeon).", "HSE06 DFPT permittivity and Born charges with their ground state (22 atoms, 3×3×3 k-mesh, further k-points of its own for the field's response, spin-polarised): 4.2 min on 32 vCPUs (Intel Xeon).", "Together these used 2.4 vCPU-hours."]}}